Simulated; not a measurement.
{"formula": "Nb6FeRu", "space_group": "I4/mmm", "property": "magnetocrystalline anisotropy and orbital moments", "method": {"name": "r²SCAN with spin–orbit coupling, in the projected form, by second variation, summed by tetrahedra", "program": "dft", "known_error": "On 20 ferromagnetic metals in our tests, given their measured structures and orders, it had the measured easy direction for 16 and the anisotropy constant within a factor of two for 10, but another order can reverse its sign. r²SCAN has no unique form for spins that can tilt. On 60 random magnets with small cells, in the DFT code but with smearing, older PAW data and coarser k-meshes, the spin–orbit part in its multicollinear form, which we trust less, differed from the projected form's by a median of 21%, and had the other sign for 6. In the projected form, second variation came within 10% of self-consistent runs for 56 of the 58 of those that had both."}, "notes": ["The anisotropy is for 0 K, and includes the dipolar energy. We haven't tested the orbital moments against measurements.", "An element's sites are numbered as they come in the structure.", "The remaining notes are on the crystal's structure and ground state.", "r²SCAN puts the magnetic metals Cr, Fe and Co too low in energy beside many of their compounds, so one that has been made can seem unstable, most of all where that element is among its competing phases.", "r²SCAN can give a metal moments that are too large, or that the real one lacks, and can choose the wrong order."], "structure": {"cell": {"a": 4.56, "c": 12.836}, "sites": [["Nb", "4e", 0, 0, 0.2488], ["Nb", "8g", 0, 0.5, 0.1206], ["Fe", "2a", 0, 0, 0], ["Ru", "2b", 0, 0, 0.5]], "relaxed_in": "r²SCAN", "starting_structure": "a calculated one from the Alexandria database"}, "values": {"anisotropy_constant_MJ_per_m3": -0.052, "anisotropy_energy_meV_per_magnetic_atom": -0.043, "easy_plane_at_right_angles_to": "c", "direction_is_clear_of_the_k_point_error": false, "orbital_moments_μB": {"spins along c": {"Nb2": -0.011, "Fe": 0.05, "Ru": 0.011}, "spins along a": {"Nb2": -0.011, "Fe": 0.055, "Ru": 0.009}}}, "ground_state": {"method": "r²SCAN", "program": "dft", "energy_above_hull_meV_per_atom": 56, "magnetic_order": "antiferromagnetic"}, "notes_on_the_results": {"notes": ["In the calculated order, spins are parallel out to 6.45 Å, and opposed in all of the Fe–Fe pairs at 7.18 Å and in none at 9.12 Å. The real crystal's pattern can be another.", "Spin–orbit coupling is added to the collinear state by second variation. In r²SCAN the spin moments within atomic spheres are Nb2 ±0.20, Fe ±2.31, Ru ±0.24 μB.", "The spins come out lying in the plane at right angles to c. Along c they cost 0.043 meV per magnetic atom more, so K = −0.052 MJ/m³, to within about 0.043 from the k-points and how they are summed. K is too near its error, so which direction is easier isn't settled.", "In meV per magnetic atom, the energy along a less that along c is made of −0.056 from spin–orbit coupling in second variation with smearing, +0.022 from removing the smearing and −0.009 from the dipolar fields between the atoms (without a sample's shape). Half the change in each element's spin–orbit energy is Nb −0.031, Fe −0.023, Ru −0.027. That splits what two elements cause together equally between them, and would add up to the first part if second order were exact. Here the shares add up to −0.081, which is far from it, so they are at best a rough guide to which element causes the anisotropy.", "Orbital moments are means over a site's atoms, projected on orthogonalised (Löwdin) atomic orbitals, in second variation, and positive where parallel to the atom's spin.", "The dipolar part is summed over the spin density of the run without spin–orbit coupling. It leaves out each atom's field on itself, taking an atom to be all the points that lie nearest to it. With touching spheres as the atoms, it would be −0.0087 meV per magnetic atom, in place of −0.0091.", "In its projected form, r²SCAN sees the spin density only along the direction that is being tested, so a tilt of the spins away from that direction has no exchange field.", "The finest k-mesh has 1,024 points. The directions' energies are summed on it by tetrahedra, which have no smearing but converge more slowly with the k-mesh. The density, the spin and orbital moments and the elements' shares have a Gaussian smearing of 0.1 eV. The PAW data and the cutoff, of 561 eV, are the defaults of the DFT code."]}, "run_times": {"this_property": ["r²SCAN single point (16 atoms, 128 k-points, spin-polarised): 23 s on 4 vCPUs (Intel Xeon).", "NumPy and SciPy, dipolar sum over the spin density: 6 s on 4 vCPUs (Intel Xeon).", "r²SCAN single point with force-theorem magnetic anisotropy, continued from the converged state, 2 runs (16 atoms, 128 k-points, spin-polarised): 84 s and 4.5 min (1,024-point k-mesh for the non-self-consistent bands) on 4 vCPUs (Intel Xeon).", "Together these used 26 vCPU-minutes."]}}